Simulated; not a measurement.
{"series": "The residual resistivity of silicides with F on sites of Si, about 6 for each 100 of all the crystal's sites", "what_changes": "the host", "about": "These values are gathered from the members' own records, and the series may have further members that aren't given here. A pair of members is compared in the methods that have both. The methods disagree on it if two put it in opposite orders, each by more than any stated margin, and it's otherwise too close to tell if one is within that margin. Signs are counted likewise. A percentage is null where the mean size is within the margin. Agreement between methods doesn't show that they're right.", "quantities": [{"quantity": "the residual resistivity, in µΩ·cm", "methods_and_checks": ["The Kubo–Greenwood formula on plane-wave DFT in VASP, with our own extrapolation from an added scattering rate η to none, in three random supercells of about 200 sites, with their atoms at rest after relaxations by a learned potential and then PBEsol. The cells' scatter leaves a value unsure by several per cent or more, in all the methods alike, so close members' order is unsure. We didn't calculate whether a crystal would hold so much disorder. We compared about 680 of our results with about 3 defects for each 100 sites, in PBEsol, with the dilute limit by another method and program, which they needn't match exactly. In hosts with ample carriers, about 530 defects with no spin gave a median of 0.99 times that limit, with four fifths between 0.78 and 1.22 times, and all between 0.3 and 2.5. Another 70 weak scatterers, whose limit is under 5 µΩ·cm, gave 0.8 to 2.3 times, and 34 that were run with spin 0.2 to 1.9. In semimetals and other hosts with few carriers, 46 gave 0.1 to 3.3 times. That leaves out the cases that we call unresolved and ten whose guests lay in another place, and no larger amount was compared. The functionals share these errors, so their spread is no bound on them. This method narrowly passed its lab check on crystals. r²SCAN (or PBEsol, for three with moments) was off by a factor of 1.32 on average, where our limit for passing is 1.35, against the measured residual resistivities of 21 crystals with 2 to 26% of vacancies or solutes. It gave 0.6 to 1.3 times the measured value, but 3.5 times for one nitride whose perfect crystal is unstable. It put in the right order all ten pairs that differ only in amount, and whose measured values differ by over 20%. None had interstitials or exchanged atoms, and none was of NiAl, TiN, Ru, Mo, Rh or Ir."], "members": [{"member": "NiSi (MnP type), with 6.2 for each 100 of all its sites, which is 12% of its Si sites", "note": "In the relaxation up to 6 of a cell's atoms on sites moved by over 0.6 Å, so many of its defects may have changed their form, and the name says only how they began. A cell changed its shape by 5%, which a film's surroundings might not allow.", "r²SCAN": 153.0, "PBEsol": 143.0, "LDA": 142.0}, {"member": "NiSi2 (fluorite), with 5.8 for each 100 of all its sites, which is 9% of its Si sites", "note": "In the relaxation up to 13 of a cell's atoms on sites moved by over 0.6 Å, so many of its defects may have changed their form, and the name says only how they began. A relaxation stopped early, with forces of up to 0.17 eV/Å and pressures of up to 0.2 GPa.", "r²SCAN": 150.0, "PBEsol": 134.0, "LDA": 130.0}, {"member": "TiSi (FeB type), with 6.2 for each 100 of all its sites, which is 12% of its Si sites", "note": "The perfect crystal should give zero, but gives 36 µΩ·cm in r²SCAN, 36 µΩ·cm in PBEsol and 36 µΩ·cm in LDA, as the fit can take low transitions between a crystal's own bands for scattering. This value may be too high by about as much. The perfect crystal has few or slow carriers, which so few k-points sample poorly, so with few or weak defects the value may be off severalfold. In the relaxation up to 12 of a cell's atoms on sites moved by over 0.6 Å, so many of its defects may have changed their form, and the name says only how they began.", "r²SCAN": 196.0, "PBEsol": 197.0, "LDA": 197.0}, {"member": "TiSi2 (C54), with 6.2 for each 100 of all its sites, which is 9% of its Si sites", "note": "In the relaxation up to 11 of a cell's atoms on sites moved by over 0.6 Å, so many of its defects may have changed their form, and the name says only how they began.", "r²SCAN": 142.0, "PBEsol": 140.0, "LDA": 141.0}, {"member": "ZrSi2 (C49), with 5.9 for each 100 of all its sites, which is 9% of its Si sites", "note": "In the relaxation up to 12 of a cell's atoms on sites moved by over 0.6 Å, so many of its defects may have changed their form, and the name says only how they began.", "r²SCAN": 224.0, "PBEsol": 214.0, "LDA": 215.0}], "agreement": {"margin": 2.0, "all methods": {"on_each_member's_sign": {"agree": 5, "disagree": 0}, "on_each_pair's_order": {"agree": 8, "disagree": 1, "too_close_to_tell": 1}}, "PBEsol against r²SCAN": {"on_each_member's_sign": {"agree": 5, "disagree": 0}, "on_each_pair's_order": {"agree": 9, "disagree": 1}, "mean_difference": -7.4, "mean_absolute_difference_as_percent_of_the_mean_size": 4.5, "mean_absolute_difference_in_changes_between_members_as_percent_of_their_mean_size": 20.0}, "LDA against r²SCAN": {"on_each_member's_sign": {"agree": 5, "disagree": 0}, "on_each_pair's_order": {"agree": 8, "disagree": 1, "too_close_to_tell": 1}, "mean_difference": -8.0, "mean_absolute_difference_as_percent_of_the_mean_size": 4.9, "mean_absolute_difference_in_changes_between_members_as_percent_of_their_mean_size": 24.8}}}]}